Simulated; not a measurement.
{"formula": "NiMn2V3(PO4)6", "space_group": "R3", "property": "band gap and magnetic moments under pressure", "method": {"name": "r²SCAN+U (U = 2.4 eV on Ni, 1.7 eV on Mn and 1 eV on V), from cells of slightly less and more volume with the shape and atoms relaxed, at 0 K", "program": "dft", "known_error": "In our tests of r²SCAN on nine mostly stiff crystals without moments, the gap's dE/d ln V was on average 1.0 eV from the measured one and its dE/dP 7 meV per GPa, though a soft crystal's error per GPa can be many times that, and those tests say nothing of a magnet's slopes."}, "notes": ["The remaining notes are on the crystal's structure and ground state.", "In our tests on oxides, the gap in r²SCAN with a U missed measured ones by 0.5 eV on average, and was about as often too wide as too narrow.", "r²SCAN+U can choose the wrong magnetic order, or give one to a crystal that really has none."], "caution": "Some of these results are doubtful; see the notes after them.", "values": {"gap_slope_with_pressure_meV_per_GPa": null, "gap_slope_with_log_volume_eV": null, "least_direct_gap_slope_with_log_volume_eV": -0.08, "log_moment_slope_with_log_volume": 0.14, "hydrostatic_bulk_modulus_GPa": 135}, "structure": {"cell": {"a": 8.523, "c": 20.714}, "sites": [["Ni", "3a", 0, 0, 0.0017], ["Mn", "3a", 0, 0, 0.1404], ["Mn", "3a", 0, 0, 0.6419], ["V", "3a", 0, 0, 0.2862], ["V", "3a", 0, 0, 0.4979], ["V", "3a", 0, 0, 0.7888], ["P", "9b", 0.0005, 0.2924, 0.8948], ["P", "9b", 0.0034, 0.7113, 0.3934], ["O", "9b", 0.0057, 0.8121, 0.3314], ["O", "9b", 0.0042, 0.1918, 0.8328], ["O", "9b", 0.0229, 0.8257, 0.4531], ["O", "9b", 0.0044, 0.1766, 0.5601], ["O", "9b", 0.0321, 0.8347, 0.0688], ["O", "9b", 0.1388, 0.4573, 0.6224], ["O", "9b", 0.1749, 0.4813, 0.889], ["O", "9b", 0.1722, 0.6884, 0.3887]], "relaxed_in": "r²SCAN+U (U = 2.4 eV on Ni, 1.7 eV on Mn and 1 eV on V)", "starting_structure": "a calculated one from the Materials Project"}, "ground_state": {"method": "r²SCAN+U", "program": "dft", "energy_above_hull_meV_per_atom": 22, "band_gap_eV": 1.2, "magnetic_order": "ferrimagnetic"}, "notes_on_the_results": {"notes": ["With 2% less and more volume (steps of 0.02 in ln V), and the shape and atoms relaxed, in the same magnetic order, the pressure changes by +2.75 and −2.65 GPa, which is a bulk modulus of 135 GPa. Each 1% of volume changes a by 0.32% and c by 0.37%.", "The r²SCAN+U gap changes by 0 meV when squeezed and by −14 meV when stretched. Those make no single slope, as the bottom of the conduction bands moves to another k-point when squeezed. The squeezed side alone gives a dE/d ln V of 0.02 eV and the stretched side −0.72, and neither counts as a result.", "The least direct gap changes by 0 meV when squeezed and by −3 meV when stretched, so its dE/d ln V is −0.08 eV and its dE/dP is 0.6 meV per GPa. The two sides differ, so that slope is rough.", "The integral of the spin density's size, which is 0.43 μB per atom, changes by −0.28% when squeezed and by +0.30% when stretched, so d ln m/d ln V is 0.14. The net moment doesn't change.", "A slope of under 1 eV in the volume is within the method's error, so even its sign is unsure."]}, "run_times": {"this_property": ["r²SCAN+U relaxation in a fixed cell, 7 runs (36 atoms, 98 k-points, spin-polarised): from 62 s (2 steps) to 2.5 min (7 steps) on 16 vCPUs (AMD EPYC), summing to 12 min.", "r²SCAN+U single point with band energies, 3 runs (36 atoms, 98 k-points, spin-polarised): from 31 s to 55 s (both of those: bands at 33 k-points) on 16 vCPUs (AMD EPYC), summing to 2.3 min.", "Together these used 3.7 vCPU-hours."]}}